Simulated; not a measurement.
{"property": "adsorption energy", "adsorbate": "CoCp(CO)2", "adsorbate_name": "dicarbonyl(cyclopentadienyl)cobalt", "adsorbate_formula": "C7H5CoO2", "surface": "bare anatase TiO₂(101)", "series": ["Adsorption of compounds of Co on bare anatase TiO₂(101), changing the ligands", "Adsorption of CoCp(CO)2 on bare oxides, changing the oxide"], "definition": "The energy of the slab with one adsorbate, less those of the relaxed clean slab and the free adsorbate, so that a negative one means binding. It has no zero-point, thermal or spin–orbit term.", "method": "Plane-wave PAW DFT, with a dipole correction and Gaussian smearing of 0.01 eV, extrapolated to none. r²SCAN+rVV10 relaxed the slabs at a cutoff of 570 eV with the Γ point. rev-vdW-DF2, RPBE-D3, HSE06-D3 and ωB97M-V are self-consistent single points on those structures, at 510 eV (570 for ωB97M-V). D3 is the dftd3 library's, with zero damping for RPBE and Becke–Johnson damping for HSE06. The free adsorbate is in a box, at Γ, relaxed from a conformer that the learned potential OrbMol chose. The DFT code's cutoffs are the middle of a smooth edge, and its single points have its search for lower electronic states. The slab's runs have no spin, and that with the adsorbate was tested for a magnetic state.", "slab": "The slab was cut from the bulk crystal, with 4 corrugated layers, of which the lowest is held. Its back is bare and relaxed. Its cell has 96 O and 48 Ti, and one adsorbate on one side, which is 0.86 per nm².", "search": "The learned potential PET-MAD with D3 and another learned potential proposed poses from 240 starts and 48 further moves. DFT took a few steps in 14 trials, and went on to relax 3. The search was for the whole molecule, and didn't look for its reactions, whose products may lie much lower. A further search with PET-MAD, from 80 more starts, let the molecule's ligands slip on its metal, and DFT's trials include its best whole poses. Starts were put in contact, so a barrier may lie between the gas and a structure here.", "known_errors": "Against 25 measured energies of small molecules on bare MgO, TiO₂ and ZnO, r²SCAN+rVV10 passed our check. It missed them by 0.12 eV on average (20% of their mean), always binding too strongly, and changes between like cases by 0.08 eV (23%). The other methods' errors in the energies were 9% in rev-vdW-DF2, 17% in RPBE-D3, 24% in HSE06-D3 and 19% in ωB97M-V. None of those adsorbates had Co, so this case counts as unchecked. In 76 adsorptions of molecules on silicon and, less often, its oxide and nitride, mostly weak ones, the mean differences from our values corrected to CCSD(T) were 8% (0.05 eV) for r²SCAN+rVV10, 10% for rev-vdW-DF2, 12% for ωB97M-V, 15% for RPBE-D3 and 17% for HSE06-D3. In 70 random cases, two searches that were at least as thorough as this one differed by over 0.05 eV in five (by up to 1.2 eV, or about 50%), and in a sixth only one of them found a minimum with the molecule whole. So a lower structure is missed in a few per cent or more. In 25 cases, 1.3 to 2 times the area moved the energy by 0.02 eV on average (1%), and 0.19 at most. In 27 cases on nine crystalline faces, a slab half as thick again moved it by 0.01 eV on average (1%) and 0.08 at most, but on rutile TiO₂(110) the thickness moved it by up to 0.3 eV (12%).", "adsorption_energy_eV": {"r²SCAN+rVV10": -1.0, "rev-vdW-DF2": -0.77, "RPBE-D3": -0.8, "HSE06-D3": -1.06, "ωB97M-V": -1.0}, "agreement": "The 5 functionals agree on the sign. They span 0.29 eV, or 29% of r²SCAN+rVV10's value.", "log10_of_the_desorption_rate_per_s": {"about": "Only an estimate, which takes the binding energy for the barrier. Its prefactor of 1e16 per second is assumed, and could be off by two or three powers of ten. Each 0.1 eV of error in the energy is about another, and r²SCAN+rVV10 mostly binds too strongly, so the true rate is probably higher, and may lie outside the range. A reaction may come first.", "150 °C": {"r²SCAN+rVV10": 4, "range_over_the_functionals": [3, 7]}, "300 °C": {"r²SCAN+rVV10": 7, "range_over_the_functionals": [7, 9]}}, "in_r²SCAN+rVV10": {"geometry": {"about": "A bond here is a distance within 0.4 Å of the sum of two covalent radii, or 0.3 Å with H.", "binding": "1 of its O is bonded to 1 Ti of the surface.", "bonds_to_the_surface": {"adsorbate O (which had bonds to 1 C) to surface Ti (which had bonds to 5 O)": {"ang": [2.39], "bond_index_ICOBI": [0.15]}}, "height_of_its_lowest_O_over_the_outermost_O_ang": 1.42, "its_most_changed_bonds_free_and_adsorbed_ang": {"Co–C": [[2.091, 2.048], [2.063, 2.099], [2.052, 2.084], [2.092, 2.063]], "C–C": [[1.405, 1.441], [1.441, 1.407], [1.415, 1.437], [1.437, 1.416]], "C–O": [[1.15, 1.165], [1.15, 1.146]]}, "largest_move_in_the_slab_but_for_H_ang": {"O": 0.11}, "shortest_distance_to_its_periodic_images_ang": 4.75}, "parts_of_the_energy_eV": {"straining_the_slab": 0.08, "straining_the_adsorbate": 0.02, "between_its_periodic_images_without_the_slab": -0.02, "joining_the_two_in_those_shapes": -1.08}, "rVV10's_term_within_the_whole_eV": -0.47, "bader_charges_e": {"net_on_the_adsorbate's_atoms": 0.05, "at_its_closest_bonds_before_and_after": {"adsorbate O (which had bonds to 1 C)": [-1.19, -1.24], "surface Ti (which had bonds to 5 O)": [2.29, 2.32]}}, "dipole_of_the_free_adsorbate_debye": 3.1, "shift_of_the_vacuum_level_on_adsorption_eV": -0.82, "other_relaxed_structures": [{"binding": "2 of its O are each bonded to 1 Ti of the surface.", "closest_bonds": ["adsorbate O (which had bonds to 1 C) to surface Ti (which had bonds to 5 O), 2.44 Å", "adsorbate O (which had bonds to 1 C) to surface Ti (which had bonds to 5 O), 2.45 Å"], "energy_from_the_same_zero_eV": -0.91}], "structure": {"about": "In Å, from the slab's nearest atom, with z along the outward normal.", "cell_ang": [[11.325, 0.0, 0.0], [0.0, 10.247, 0.0], [0.0, 0.0, 34.0]], "adsorbate": ["Co -3.04 3.17 2.73", "C -2.51 1.29 3.33", "C -1.64 1.69 2.26", "C -0.97 2.86 2.67", "C -1.42 3.18 4.00", "C -2.34 2.19 4.42", "H -3.18 0.44 3.30", "H -1.52 1.16 1.32", "H -0.27 3.44 2.09", "H -1.11 4.03 4.58", "H -2.85 2.14 5.37", "C -4.53 2.85 1.99", "O -5.54 2.68 1.43", "C -3.28 4.88 2.59", "O -3.44 6.01 2.51"], "nearest_atoms_of_the_slab": ["O 0.00 0.00 0.00", "Ti -5.69 3.52 -0.80", "O 0.00 3.00 -0.61", "O -1.88 1.56 -1.40", "O -3.77 3.04 -0.74", "O -5.65 5.15 0.03", "O -3.77 0.02 0.00", "O -7.58 3.02 -0.66", "O -1.87 5.14 0.01", "O -5.67 1.57 -1.42", "Ti 0.00 1.17 -1.42", "Ti -1.89 3.53 -0.85", "O 1.87 5.12 0.01", "Ti -3.78 1.19 -1.44", "O -7.56 0.00 0.00", "Ti 1.88 3.52 -0.88", "Ti -7.55 1.18 -1.41", "O -1.88 -2.10 -0.64", "Ti 0.00 -1.60 -0.88"]}}, "orbital_levels_from_the_vacuum_eV": {"about": "A thin slab's edges differ from a thick crystal's, and may be those of either face. An empty level within 1.2 eV of the vacuum is left out.", "r²SCAN+rVV10": {"clean_slab_over_the_whole_zone": {"highest_filled": -7.73, "lowest_empty": -4.96}, "free_adsorbate": {"highest_filled": -5.24, "lowest_empty": -2.22}, "clean_slab_on_the_mesh": {"highest_filled": -7.85, "lowest_empty": -4.96}, "with_the_adsorbate_on_the_mesh": {"highest_filled": -5.35, "lowest_empty": -4.15, "shares_of_those_on_the_adsorbate": [0.97, 0.0]}}, "HSE06": {"clean_slab_over_the_whole_zone": {"highest_filled": -8.46, "lowest_empty": -4.55}, "free_adsorbate": {"highest_filled": -5.78, "lowest_empty": -1.35}, "clean_slab_on_the_mesh": {"highest_filled": -8.58, "lowest_empty": -4.55}, "with_the_adsorbate_on_the_mesh": {"highest_filled": -5.85, "lowest_empty": -3.8, "shares_of_those_on_the_adsorbate": [0.96, 0.0]}}}, "runs_below": "They are those on the slab with its adsorbate, and any that ran out of memory. The references' had like inputs, and are left out with their warnings. The first steps were stopped after six on purpose, which the DFT code can call a failure.", "run_times": ["relaxations with a learned potential, and not DFT (159 atoms): 40 s on one shared H100.", "search for poses with the learned potential PET-MAD-S 1.6.0 and D3, 2 runs (159 atoms): 1,465 to 2,329 s each on 16 vCPUs (AMD EPYC, Intel Xeon).", "r²SCAN+rVV10 first steps from several poses in the DFT code, 4 runs (159 atoms): 326 to 692 s each on 8 vCPUs (AMD EPYC).", "r²SCAN+rVV10 relaxation, 5 runs (159 atoms): 372 to 556 s each on 8 vCPUs (AMD EPYC, Intel Xeon).", "r²SCAN+rVV10 single point, 2 runs (159 atoms): 756 to 831 s each on 8 vCPUs (AMD EPYC).", "rev-vdW-DF2 and RPBE single points (159 atoms): 63 s on 8 vCPUs (AMD EPYC).", "HSE06 single point (159 atoms): 19 s on one H100.", "ωB97M-V single point (159 atoms): 48 s on one H200."]}